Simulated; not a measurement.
{"material": "amorphous Si₉₅K₅ oxide", "family": "silicate glasses and oxynitrides", "design": {"base": "Si", "second": "K", "second_percent": 5, "third": null, "third_percent": 0, "fourth": null, "fourth_percent": 0, "nitrogen": 0}, "nominal_atomic_percent": {"K": 1.71, "O": 65.81, "Si": 32.48}, "method": "One cell of this glass, which learned potentials quenched from the melt and DFT then relaxed. One cell's values scatter about the glass's. Springs kept the hot anions from pairing. So fast a quench leaves more disorder than a real glass has, and the composition may really crystallise or unmix. VASP then calculated the cells in r²SCAN+rVV10 at one k-point, without spin. A cell counts as relaxed if no force is over 0.15 eV/Å. A learned potential proposes how the ions follow a strain or a field, and directions in which it slides are pinned. That can leave one cell's modulus a fifth too high. The moduli are Voigt's averages, an upper bound. Neighbours are counted within 1.32 times the cation's usual distance to its three nearest anions, and their means are over the cations. The mean bond length averages each kind of bond's median. The formation energy is from the elements' crystals and molecules, whose runs had their own cutoff and k-meshes, with no correction. The electrons' responses are plain r²SCAN's. The spectrum is of independent electrons on a finer mesh, with the empty bands raised by HSE06's shift. Tauc's line is fitted where α is 30,000 to 200,000 per cm, and no gap is given where it ends well below the cells' lowest transitions. The index is at 633 nm, from ε∞ in a finite field, with that spectrum's dispersion.", "check_against_measurements": {"summary": "Against measurements on dense films and bulk glasses of oxides and oxynitrides, this method's mean error, and its root-mean-square error in a change, were: density 1% low and 5% (45 cases); Young's modulus 18% low and 21% (29 cases); index 1% high and 3% (34 cases); dielectric constant κ 3% low and 37% (76 cases); Tauc gap 13% low and 23% (31 cases, and 1 with no value). Over amorphous materials of all sorts, they were 1% high and 2% for 50 bond lengths, and 1% high and 13% for 53 coordination numbers. No formation energy or thermal conductivity was compared.", "properties": {"density": {"bar": "met", "least_change_taken_as_resolved": "12%"}, "Young's modulus": {"bar": "missed, with an error in a change of 21% (23% among films), against a bar of 11% and 64% for predicting no change", "least_change_taken_as_resolved": "26%"}, "refractive index": {"bar": "missed, with an error in a change of 4.1% among films, against a bar of 3.5% and 19% for predicting no change", "least_change_taken_as_resolved": "7%"}, "dielectric constant κ": {"bar": "missed, with an error in a change of 37% (45% among films), against a bar of 15% and 90% for predicting no change", "least_change_taken_as_resolved": "57%"}, "Tauc gap": {"bar": "missed, with an error in a change of 23%, against a bar of 9% and 39% for predicting no change", "least_change_taken_as_resolved": "26%"}, "mean bond length": {"bar": "missed, with an error in a change of 2.7% among films, against a bar of 2% and 22% for predicting no change", "least_change_taken_as_resolved": "4%"}, "mean coordination number": {"bar": "missed, with an error in a change of 13% (15% among films), against a bar of 10% and 69% for predicting no change", "least_change_taken_as_resolved": "17%"}}}, "atoms_in_the_cell": {"K": 2, "O": 65, "Si": 32}, "density_g_per_cm3": 2.315, "youngs_modulus_gpa": 59.852, "mean_coordination": 4.176, "mean_bond_length_angstrom": 1.754, "formation_energy_ev_per_atom": -2.919, "bulk_modulus_gpa": 29.357, "shear_modulus_gpa": 25.794, "failures": [], "structure_from_the_learned_potential": {"cubic_cell_side_angstrom": 11.385, "positions_angstrom": {"K": [[4.269, 6.088, 5.425], [1.24, 6.166, 1.858]], "O": [[6.238, 2.969, 0.24], [6.803, 6.531, 0.561], [0.617, 5.382, 10.826], [3.973, 2.78, 10.315], [8.019, 6.756, 5.337], [11.133, 0.97, 11.003], [5.81, 9.075, 7.864], [3.86, 9.235, 9.44], [5.572, 5.189, 2.562], [8.125, 10.06, 1.408], [7.284, 4.906, 9.983], [7.311, 3.359, 5.197], [10.906, 2.596, 1.698], [5.782, 3.493, 8.429], [7.533, 11.163, 7.99], [9.948, 6.852, 3.459], [0.101, 0.813, 6.551], [3.228, 9.618, 2.306], [10.251, 3.34, 10.571], [9.741, 6.573, 7.172], [0.71, 9.588, 6.643], [2.088, 5.307, 7.816], [2.221, 11.359, 7.828], [0.719, 8.083, 4.277], [10.105, 0.296, 2.404], [1.194, 3.232, 9.161], [7.303, 7.147, 2.946], [6.226, 1.12, 4.725], [1.737, 7.437, 6.514], [8.631, 1.895, 0.642], [1.482, 10.073, 10.6], [3.115, 8.237, 0.206], [4.842, 5.11, 10.998], [6.731, 10.161, 5.712], [10.412, 10.052, 0.148], [3.605, 2.201, 7.77], [2.543, 1.381, 5.591], [4.599, 0.056, 6.553], [3.266, 8.446, 4.877], [8.343, 4.26, 7.837], [0.483, 1.749, 4.048], [9.436, 2.372, 3.955], [5.475, 9.675, 0.662], [5.796, 7.203, 9.675], [7.036, 2.661, 2.72], [10.942, 4.581, 8.177], [3.945, 3.425, 1.518], [11.169, 10.825, 8.856], [9.783, 4.295, 5.752], [8.527, 4.82, 3.495], [4.837, 3.282, 4.065], [5.465, 0.973, 9.161], [2.996, 5.111, 3.402], [9.774, 8.673, 5.275], [10.332, 9.204, 2.636], [4.68, 10.581, 4.066], [3.943, 7.124, 7.895], [8.258, 8.686, 7.319], [1.0, 3.268, 6.338], [7.795, 2.12, 9.296], [1.924, 10.321, 4.606], [6.39, 0.618, 1.373], [4.855, 7.604, 2.07], [7.271, 11.043, 10.525], [1.775, 7.714, 9.246]], "Si": [[0.129, 4.181, 10.018], [6.796, 10.626, 0.644], [8.435, 6.393, 3.788], [10.212, 2.151, 0.283], [0.982, 1.786, 5.582], [7.046, 0.648, 9.262], [10.598, 1.718, 3.042], [6.183, 5.931, 10.591], [8.788, 3.684, 4.614], [4.206, 4.29, 2.902], [9.728, 10.285, 1.622], [5.55, 11.173, 5.262], [1.648, 8.78, 5.474], [0.019, 10.824, 10.478], [2.478, 8.84, 10.213], [3.254, 0.85, 6.936], [7.325, 3.663, 8.933], [0.663, 10.952, 7.468], [3.286, 9.781, 3.922], [2.308, 6.933, 7.901], [7.096, 9.795, 7.243], [6.292, 2.607, 4.163], [4.717, 3.57, 0.126], [1.127, 4.022, 7.739], [7.12, 2.054, 1.244], [6.109, 6.597, 2.016], [4.865, 8.158, 8.752], [10.573, 8.277, 3.916], [8.967, 7.697, 6.285], [4.693, 2.378, 8.93], [4.196, 8.839, 1.277], [9.638, 4.962, 7.218]]}}, "structure_relaxed_by_dft": {"cubic_cell_side_angstrom": 11.31, "positions_angstrom": {"K": [[4.405, 6.189, 5.349], [1.201, 5.921, 1.887]], "O": [[6.132, 2.972, 0.273], [6.769, 6.416, 0.697], [0.658, 5.322, 10.728], [3.884, 2.812, 10.253], [8.029, 6.741, 5.38], [11.031, 0.99, 10.885], [5.847, 8.975, 7.858], [3.825, 9.203, 9.348], [5.46, 5.125, 2.69], [8.056, 9.969, 1.407], [7.224, 4.892, 9.971], [7.262, 3.363, 5.198], [10.803, 2.634, 1.643], [5.731, 3.514, 8.385], [7.443, 11.153, 7.868], [9.811, 6.871, 3.357], [0.1, 0.736, 6.404], [3.197, 9.611, 2.235], [10.135, 3.353, 10.444], [9.799, 6.587, 7.153], [0.751, 9.438, 6.606], [2.152, 5.205, 7.756], [2.197, 11.277, 7.763], [0.743, 7.926, 4.219], [9.997, 0.332, 2.346], [1.187, 3.141, 9.088], [7.107, 7.143, 3.084], [6.324, 1.066, 4.775], [1.84, 7.316, 6.411], [8.53, 1.891, 0.601], [1.445, 10.018, 10.48], [3.057, 8.166, 0.165], [4.764, 5.12, 10.997], [6.653, 9.976, 5.641], [10.295, 10.001, 0.09], [3.569, 2.206, 7.7], [2.563, 1.322, 5.51], [4.605, 0.033, 6.542], [3.299, 8.461, 4.813], [8.301, 4.324, 7.815], [0.517, 1.745, 3.941], [9.394, 2.393, 3.934], [5.44, 9.552, 0.624], [5.772, 7.215, 9.751], [6.999, 2.612, 2.727], [10.923, 4.55, 8.119], [3.833, 3.414, 1.559], [11.051, 10.753, 8.736], [9.739, 4.314, 5.718], [8.427, 4.832, 3.485], [4.779, 3.114, 4.076], [5.403, 1.0, 9.141], [2.905, 4.975, 3.57], [9.769, 8.662, 5.211], [10.36, 9.196, 2.583], [4.601, 10.637, 4.011], [3.99, 7.029, 7.889], [8.315, 8.71, 7.305], [1.005, 3.194, 6.265], [7.744, 2.133, 9.226], [1.822, 10.232, 4.503], [6.308, 0.595, 1.332], [4.719, 7.509, 2.055], [7.231, 10.949, 10.419], [1.764, 7.648, 9.127]], "Si": [[0.128, 4.146, 9.903], [6.742, 10.528, 0.613], [8.333, 6.404, 3.802], [10.103, 2.168, 0.234], [1.003, 1.733, 5.478], [6.986, 0.665, 9.183], [10.524, 1.739, 2.981], [6.138, 5.904, 10.617], [8.732, 3.697, 4.595], [4.109, 4.184, 2.999], [9.66, 10.228, 1.582], [5.532, 11.074, 5.23], [1.668, 8.669, 5.398], [11.294, 10.769, 10.355], [2.435, 8.784, 10.098], [3.251, 0.833, 6.886], [7.28, 3.681, 8.887], [0.656, 10.839, 7.371], [3.233, 9.792, 3.848], [2.355, 6.832, 7.827], [7.079, 9.731, 7.186], [6.276, 2.543, 4.178], [4.612, 3.571, 0.169], [1.177, 3.934, 7.666], [7.035, 2.037, 1.236], [5.987, 6.523, 2.105], [4.865, 8.105, 8.745], [10.541, 8.235, 3.842], [9.008, 7.707, 6.275], [4.634, 2.405, 8.884], [4.132, 8.765, 1.235], [9.616, 4.978, 7.185]]}}, "run_times": ["melt and quench on the learned potential PET-MAD-S 1.6 (with VASP's single points, to correct its pressure), 4 runs (99 to 102 atoms): 3,650 to 4,857 s each on 4 vCPUs (Intel Xeon).", "r²SCAN+rVV10 relaxation in VASP, 6 runs (99 to 102 atoms): 294 to 1,036 s each on 16 vCPUs (AMD EPYC, Intel Xeon).", "r²SCAN response to a field in VASP, 4 runs (99 to 102 atoms): 827 to 2,275 s each on 16 vCPUs (AMD EPYC, Intel Xeon).", "r²SCAN+rVV10 force constants in VASP, 4 runs (99 to 102 atoms): 546 to 1,060 s each on 16 vCPUs (AMD EPYC, Intel Xeon).", "r²SCAN+rVV10 elastic constants in VASP, 6 runs (99 to 102 atoms): 602 to 1,216 s each on 16 vCPUs (AMD EPYC, Intel Xeon).", "HSE06 levels in VASP, 4 runs (99 to 102 atoms): 137 to 209 s each on 16 vCPUs (AMD EPYC, Intel Xeon).", "r²SCAN optical spectrum in VASP, 4 runs (99 to 102 atoms): 379 to 1,182 s each on 16 vCPUs (AMD EPYC, Intel Xeon).", "melt and quench on the learned potential PET-MAD-S 1.6, 2 runs (99 atoms): 3,939 to 9,451 s each on 4 vCPUs (AMD EPYC, Intel Xeon).", "r²SCAN response to a field in VASP (again, by damped steps, as the Born charges had missed their sum rule) (99 atoms): 2,559 s on 16 vCPUs (AMD EPYC)."]}